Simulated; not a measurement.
{"formula": "PbMoO4", "space_group": "I4_1/a", "property": "relaxed structure and ground state", "method": {"name": "LAK", "program": "VASP 6.6.1", "in_general": "The crystal is relaxed with density functional theory in VASP, a plane-wave PAW code, using LAK, a meta-GGA functional, with spin. DFT starts from a learned potential's guess (PET-MAD or PET-OMat) where that lies near the starting structure, and from the starting structure too where the guess goes far. A few collinear magnetic orders are tried wherever a moment survives, and the relaxation keeps the starting symmetry unless such an order lowers it. All this is at 0 K, for perfectly ordered crystals, without zero-point energy, spin–orbit coupling, a Hubbard U or long-range dispersion forces. VASP gives the energies, forces and stresses, and our own optimiser moves the atoms and the cell, with the stress corrected for the finite cutoff.", "caveats": ["Spin–orbit coupling, which is left out, may narrow this gap. In our tests on 186 insulators with lead, pooled over methods from PBE and r²SCAN to hybrids and G₀W₀, it took 0.3 eV off the gap in the median, and up to 1.4."]}, "structure": {"origin_choice": 2, "cell": {"a": 5.511, "c": 12.254}, "sites": [["Pb", "4a", 0, 0.25, 0.125], ["Mo", "4b", 0, 0.25, 0.625], ["O", "16f", 0.1362, 0.0178, 0.7053]], "relaxed_in": "LAK", "starting_structure": "a measured one from the Crystallography Open Database", "before_relaxation": {"space_group": "I4_1/a", "origin_choice": 2, "cell": {"a": 5.431, "c": 12.106}, "sites": [["Pb", "4a", 0, 0.25, 0.125], ["Mo", "4b", 0, 0.25, 0.625], ["O", "16f", 0.1366, 0.0148, 0.7061]]}}, "values": {"volume_Å3_per_atom": 15.51, "density_g_per_cm3": 6.55, "formation_energy_eV_per_atom": -2.112, "band_gap_eV": 3.28, "least_direct_gap_eV": 3.39, "magnetic_order": "none"}, "measured": ["Measured at an unlisted temperature: a = 5.431 Å and c = 12.106 Å (Leciejewicz, Zeitschrift für Kristallographie 121, 158, 1965; COD 9008105). The relaxed volume is 4.2% larger. In the measured cell, the relaxed fractional coordinates put every atom within 0.02 Å of its measured place."], "notes_on_the_results": {"notes": ["Relaxed PbMoO₄: space group I4_1/a, 12 atoms in the primitive cell, 15.51 Å³ per atom, 6.55 g/cm³", "Neighbours: Pb has 8 O (4 at 2.66 and 4 at 2.68 Å) [PbO₈ triangular dodecahedron]. Mo has 4 O at 1.78 Å [MoO₄ tetrahedron]. O has 1 Mo at 1.78 Å and 2 Pb at 2.66 and 2.68 Å. The shortest Pb–Mo distance is 3.90 Å.", "Formation energy: −2.112 eV per atom, from fcc Pb (space group Fm-3m), bcc Mo (space group Im-3m) and O₂ molecules.", "Magnetism: no moments survive from a start with parallel spins.", "Band gap (LAK): 3.28 eV, indirect, from a point near k = (0.33, 0.41, 0) to a point near k = (0.48, 0.03, 0). The least direct gap is 3.39 eV, at a point near k = (0.46, 0.03, 0). Spin–orbit coupling, which is left out, may narrow this gap. In our tests on 186 insulators with lead, pooled over methods from PBE and r²SCAN to hybrids and G₀W₀, it took 0.3 eV off the gap in the median, and up to 1.4. Here k is in the reciprocal axes of the conventional cell."]}, "run_times": {"this_calculation": ["VASP, LAK single point (12 atoms, 32 k-points, spin-polarised, light settings): 2.7 min on 4 vCPUs (AMD EPYC).", "The learned potential PET-OMat, finite-difference Hessian to precondition DFT's relaxation, 2 runs (12 atoms): 8 to 10 s each on 4 vCPUs (AMD EPYC).", "VASP, LAK relaxation (12 atoms, 32 k-points, 4 steps): 7.3 min on 4 vCPUs (AMD EPYC).", "VASP, LAK relaxation (12 atoms, 128 k-points, 3 steps): 5.3 min on 16 vCPUs (Intel Xeon).", "VASP, LAK single point with band energies (12 atoms, 4×4×4 k-mesh, bands at 86 k-points): 23 min on 4 vCPUs (AMD EPYC).", "Together these used 3.6 vCPU-hours."]}}